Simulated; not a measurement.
{"formula": "Zr2V3Ru", "space_group": "P6_3/mmc", "property": "magnetic ground state among collinear orders", "method": {"name": "r²SCAN", "program": "dft", "known_error": "On metals of V to Ni other than oxides and halides in our tests, it told rightly whether a magnet has a net moment or is an antiferromagnet in 82 of 96, made strong magnets' net moments 14% too large on average, and gave moments to 13 of 22 that have no magnetic order. Its competing phases and elements may have used any of our builds. Put on one zero, their energies agreed within 0.13 meV per atom in nine of ten, but about one magnetic run in fifty ended in another state."}, "notes": ["The moments are spins alone, and a site's is that within a sphere whose radius is about 0.4 of its atom's shortest bond.", "A real form can lie above another if it is made at high pressure or temperature. DFT can also misrank two forms, as r²SCAN puts rutile above anatase, and hcp Co above bcc.", "Plain r²SCAN's moments in the antiferromagnetic metals that we tested were about right where the measured ones are large, but 1 to 2 μB too high where those are about 2 μB or less. Plain r²SCAN also gives moments, small or large, to many metals that have no magnetic order."], "caution": "Some of these results are doubtful; see the notes after them.", "structure": {"cell": {"a": 5.286, "c": 8.177}, "sites": [["Zr", "4f", "1/3", "2/3", 0.0597], ["V", "6h", 0.8314, 0.6628, 0.25], ["Ru", "2a", 0, 0, 0]], "relaxed_in": "r²SCAN", "starting_structure": "a calculated one from the Materials Project"}, "values": {"magnetic_order": "antiferromagnetic", "kind_of_order_is_decided_in_this_method": false, "net_moment_μB_per_formula_unit": 0.0, "site_moments_μB": {"V": [0.39, -0.39, 0.0]}, "list_of_orders": [{"order": "spins opposed in 2/3 of the V–V pairs at 2.61 Å", "energy_meV_per_magnetic_atom": -0.7}, {"order": "the ground state's order (spins opposed in all of the V–V pairs at 2.61 Å)", "energy_meV_per_magnetic_atom": -0.7}, {"order": "no moments", "energy_meV_per_magnetic_atom": 0}]}, "ground_state": {"method": "r²SCAN", "program": "dft", "energy_above_hull_meV_per_atom": 11}, "notes_on_the_results": {"notes": ["By their coarse meshes of k-points, the list's energies can be several meV off.", "The crystal lies 11 meV per atom above another structure of this formula, one built by analogy with a form of Zr₂V₃Fe, in space group R-3m.", "The magnetic order is undecided, since the lowest states are too close to rank with confidence. The values are for one of them. Spins are opposed in all of the V–V pairs at 2.61 Å and in all at 2.67 Å. The spins form alternating (110) layers, 1.3 Å apart. DFT often gives a metal weak moments that the real one lacks, so this one's may not be real.", "This is the lowest state found from 13 collinear starts. The list's distances and energies, per magnetic atom, are from rougher runs with fewer k-points, on the structure relaxed from parallel spins. With the two compared states relaxed and with the full k-points, this state lies 0.5 meV per magnetic atom below the state without moments. The atoms that count as magnetic here are 2/3 of the V."]}}